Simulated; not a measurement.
{"material": "amorphous Sc₀.₆Tm₀.₄O₁.₀₉N₀.₂₇ on GaN", "family": "amorphous insulators on GaN and silicon carbide", "design": {"channel": "GaN", "host": "Sc", "guest": "Tm", "share": 0.4, "nitrogen": 0.2}, "what": "one cell of amorphous Sc₀.₆Tm₀.₄O₁.₀₉N₀.₂₇", "formula": "Sc27Tm18N13O48", "method": "Quenched from the melt with the learned potential PET-MAD, which also gave the vibrations, and relaxed with its cell in r²SCAN (our DFT code). The gap with vibrations is from one snapshot, so its difference from the gap at rest is noisy. A gap is at Γ. It passes over one filled level for every 20 anions, and up to as many empty ones that are spread over fewer than ten atoms. The optical permittivity is from r²SCAN in VASP.", "check_against_measurements": {"summary": "Barriers for holes were compared with 18 photoemission values from three groups, mostly of simple oxides on GaN. A change of insulator within one group's values was 0.63 eV off, against 1.03 eV for predicting no change, but among the metal oxides alone it was hardly better than predicting no change. Barriers for electrons failed the same check (1.6 eV off, no better than no change), and oxynitrides, the interface's own dipole and the other properties are unchecked.", "properties": {"barrier for holes": {"bar": "missed, with an error in a change of 0.63 eV, where 0.5 was allowed and predicting no change gives 1.03", "least_change_taken_as_resolved": "0.65 eV"}}, "failed": {"barrier for electrons": "an error in a change of 1.63 eV, against a bar of 0.50 and 1.60 for predicting no change"}}, "known_limit": "Against 12 measured cases on GaN and SiC, ten of this method's conduction edges were within about 0.8 eV, as often high as low. MgO's was about 3 eV too low, and that of an oxide of Al and Ti 1.5 eV too high. So a change in the barrier for electrons between insulators was no better than predicting none. Where our DFT code holds a lanthanide's 4f shell in the core, it uses pslibrary's PAW files with an added f projector. That projector was set by agreement with VASP, so a repeat in VASP isn't wholly independent.", "caveats": ["The learned potential treated Tm as Lu. DFT has Tm with its 4f shell in the core, so the edges leave out any 4f levels.", "By our own rule, a cell is partly crystallised if its cations' strongest Bragg peak is over half a perfect crystal's. Glassy ones have 0.15 to 0.4 of it, and some lie between.", "The hybrid's gaps of these glasses can miss those of real films by about 2 eV either way. Silica's is 9.9 eV against a measured 8.9 (Afanas'ev and Stesmans, 2000), and MgO's barriers on GaN are 2.3 eV for holes and 0.1 for electrons, against a measured 1.2 and 2.8 (Supardan and colleagues, 2019)."], "quench_ps": 14.1, "partly_crystallised": false, "density_g_cm3": 6.043, "optical_permittivity_zz": 4.564, "gap_ev": {"r2scan": 3.4, "hse06": 4.245, "dielectric_dependent_pbe0": 4.733, "dielectric_dependent_pbe0_with_vibrations": 4.455}, "cations": {"Sc": {"anions_around": 5.407, "median_bond_angstrom": 2.107}, "Tm": {"anions_around": 6.222, "median_bond_angstrom": 2.268}}, "largest_force_left_ev_angstrom": 0.04, "structure_from_learned_potential": {"lattice_angstrom": [[11.261, 0.0, 0.0], [0.0, 11.261, 0.0], [0.0, 0.0, 11.261]], "sites_fractional": [["Sc", 0.3982, 0.3968, 0.3539], ["O", 0.8379, 0.4891, 0.6515], ["O", 0.2126, 0.0685, 0.4962], ["Sc", 0.3755, 0.7398, 0.4822], ["Tm", 0.5641, 0.1403, 0.1775], ["O", 0.0013, 0.1946, 0.6865], ["O", 0.5662, 0.2901, 0.7095], ["Tm", 0.6686, 0.4146, 0.291], ["O", 0.6278, 0.3121, 0.0332], ["O", 0.6666, 0.6361, 0.9092], ["O", 0.0406, 0.1163, 0.1822], ["O", 0.6054, 0.5807, 0.657], ["O", 0.0248, 0.9241, 0.4848], ["N", 0.8123, 0.7671, 0.3798], ["Tm", 0.168, 0.7318, 0.2266], ["Sc", 0.9136, 0.7058, 0.0218], ["Tm", 0.6396, 0.8262, 0.9952], ["O", 0.7929, 0.8079, 0.1148], ["Sc", 0.3956, 0.9075, 0.1694], ["Sc", 0.3781, 0.0201, 0.4143], ["O", 0.0519, 0.8849, 0.2342], ["Sc", 0.6297, 0.2341, 0.8639], ["Sc", 0.9213, 0.4448, 0.493], ["Tm", 0.8117, 0.6451, 0.7745], ["O", 0.2553, 0.83, 0.0799], ["O", 0.2731, 0.5365, 0.6749], ["O", 0.1042, 0.3291, 0.8868], ["Sc", 0.1053, 0.0302, 0.3421], ["N", 0.2012, 0.5747, 0.9082], ["O", 0.9231, 0.3931, 0.3171], ["O", 0.219, 0.1322, 0.0106], ["O", 0.7753, 0.2528, 0.5235], ["Sc", 0.5263, 0.6389, 0.807], ["Sc", 0.3274, 0.6674, 0.996], ["O", 0.4485, 0.1517, 0.5163], ["Tm", 0.9608, 0.7507, 0.5259], ["O", 0.038, 0.8164, 0.9736], ["N", 0.9164, 0.54, 0.9094], ["O", 0.7526, 0.5251, 0.163], ["Tm", 0.1454, 0.2501, 0.5328], ["Sc", 0.3914, 0.1164, 0.9632], ["O", 0.6967, 0.231, 0.2805], ["Sc", 0.1823, 0.9138, 0.5789], ["Sc", 0.4366, 0.6516, 0.248], ["Sc", 0.0916, 0.4488, 0.2791], ["Tm", 0.1156, 0.9665, 0.0655], ["O", 0.4378, 0.5266, 0.9248], ["Sc", 0.411, 0.8999, 0.7536], ["N", 0.273, 0.0416, 0.2563], ["O", 0.1941, 0.7306, 0.5556], ["Tm", 0.9631, 0.39, 0.7634], ["Sc", 0.7185, 0.921, 0.7191], ["Sc", 0.874, 0.8818, 0.2562], ["O", 0.0639, 0.4142, 0.5982], ["Sc", 0.2489, 0.2102, 0.1903], ["O", 0.7782, 0.7672, 0.6219], ["O", 0.8848, 0.9876, 0.6987], ["O", 0.8209, 0.0276, 0.3404], ["O", 0.6988, 0.0769, 0.8252], ["O", 0.2566, 0.267, 0.6935], ["N", 0.5457, 0.0245, 0.3316], ["O", 0.5071, 0.4867, 0.2273], ["N", 0.3389, 0.8011, 0.3217], ["N", 0.0031, 0.0678, 0.9186], ["N", 0.4152, 0.2696, 0.1841], ["O", 0.5737, 0.8347, 0.7946], ["N", 0.5126, 0.0041, 0.047], ["O", 0.8896, 0.2942, 0.0854], ["O", 0.3707, 0.8985, 0.5763], ["Sc", 0.6165, 0.169, 0.4502], ["N", 0.217, 0.3705, 0.3928], ["Tm", 0.1614, 0.1255, 0.8033], ["Tm", 0.077, 0.4922, 0.0119], ["Tm", 0.8882, 0.2107, 0.2655], ["O", 0.9962, 0.7265, 0.718], ["Tm", 0.7841, 0.4292, 0.0067], ["Tm", 0.1845, 0.6871, 0.7562], ["O", 0.3599, 0.7448, 0.825], ["O", 0.4266, 0.2844, 0.9081], ["O", 0.8123, 0.8224, 0.8674], ["O", 0.1328, 0.3491, 0.1358], ["O", 0.7483, 0.5162, 0.4323], ["O", 0.1537, 0.9261, 0.7502], ["O", 0.3645, 0.5676, 0.4195], ["Sc", 0.4718, 0.3929, 0.0574], ["Sc", 0.0375, 0.2202, 0.0286], ["O", 0.0094, 0.1736, 0.4167], ["N", 0.3627, 0.0644, 0.7962], ["Tm", 0.8821, 0.084, 0.5305], ["N", 0.0182, 0.6122, 0.157], ["Sc", 0.1942, 0.5314, 0.5132], ["O", 0.2903, 0.5948, 0.1627], ["Sc", 0.6633, 0.9101, 0.4072], ["Sc", 0.4163, 0.1948, 0.6818], ["Tm", 0.2894, 0.4229, 0.824], ["Sc", 0.6859, 0.6683, 0.51], ["N", 0.0262, 0.5856, 0.4235], ["O", 0.4906, 0.7487, 0.1043], ["O", 0.5571, 0.7608, 0.4422], ["O", 0.8006, 0.3019, 0.8386], ["Sc", 0.8737, 0.1307, 0.8099], ["Tm", 0.8713, 0.6042, 0.2848], ["O", 0.5539, 0.3559, 0.442], ["Tm", 0.6667, 0.401, 0.5983], ["Sc", 0.9809, 0.8863, 0.8207], ["O", 0.6888, 0.0116, 0.551]]}, "structure_after_r2scan": {"lattice_angstrom": [[11.199, 0.371, 0.157], [0.371, 11.232, -0.347], [0.157, -0.347, 11.395]], "sites_fractional": [["Sc", 0.3993, 0.3953, 0.3514], ["O", 0.824, 0.4918, 0.6575], ["O", 0.2135, 0.059, 0.4978], ["Sc", 0.3733, 0.729, 0.4772], ["Tm", 0.5617, 0.1331, 0.1763], ["O", 0.9945, 0.1923, 0.6879], ["O", 0.5311, 0.3201, 0.7141], ["Tm", 0.6778, 0.4107, 0.2907], ["O", 0.6228, 0.3399, 0.0334], ["O", 0.6743, 0.6519, 0.9003], ["O", 0.0374, 0.1072, 0.1846], ["O", 0.575, 0.5878, 0.6396], ["O", 0.0248, 0.9252, 0.4825], ["N", 0.8169, 0.7774, 0.3825], ["Tm", 0.1904, 0.7206, 0.2256], ["Sc", 0.9419, 0.7026, 0.0304], ["Tm", 0.6511, 0.8318, 0.9964], ["O", 0.8087, 0.8104, 0.1169], ["Sc", 0.4008, 0.9083, 0.1651], ["Sc", 0.3805, 0.0083, 0.4129], ["O", 0.0616, 0.8769, 0.2295], ["Sc", 0.6133, 0.267, 0.8643], ["Sc", 0.9163, 0.4522, 0.497], ["Tm", 0.827, 0.657, 0.7797], ["O", 0.2642, 0.8205, 0.083], ["O", 0.2699, 0.5382, 0.6673], ["O", 0.077, 0.3085, 0.8935], ["Sc", 0.1114, 0.0235, 0.3419], ["N", 0.2201, 0.5604, 0.9072], ["O", 0.9169, 0.3907, 0.3212], ["O", 0.2152, 0.1177, 0.0078], ["O", 0.7633, 0.2464, 0.5229], ["Sc", 0.5325, 0.6552, 0.8018], ["Sc", 0.3418, 0.6609, 0.9902], ["O", 0.4496, 0.1473, 0.5085], ["Tm", 0.9568, 0.7591, 0.5296], ["O", 0.0548, 0.8064, 0.9553], ["N", 0.9275, 0.5448, 0.9141], ["O", 0.7432, 0.5363, 0.1728], ["Tm", 0.1506, 0.2474, 0.5303], ["Sc", 0.3905, 0.1199, 0.9646], ["O", 0.6936, 0.2216, 0.2748], ["Sc", 0.1795, 0.9104, 0.5793], ["Sc", 0.4724, 0.6612, 0.2432], ["Sc", 0.0837, 0.4445, 0.2818], ["Tm", 0.1212, 0.9575, 0.0614], ["O", 0.4632, 0.5314, 0.9074], ["Sc", 0.3971, 0.8975, 0.7522], ["N", 0.2776, 0.0423, 0.2602], ["O", 0.1884, 0.7297, 0.5546], ["Tm", 0.9594, 0.3853, 0.7607], ["Sc", 0.709, 0.9329, 0.7213], ["Sc", 0.8825, 0.8846, 0.2624], ["O", 0.0586, 0.4138, 0.5971], ["Sc", 0.2468, 0.2165, 0.2107], ["O", 0.7728, 0.7654, 0.6267], ["O", 0.8787, 0.9898, 0.6996], ["O", 0.8209, 0.0338, 0.3491], ["O", 0.6828, 0.1021, 0.8207], ["O", 0.2577, 0.2658, 0.6936], ["N", 0.5499, 0.0114, 0.3211], ["O", 0.5119, 0.4824, 0.2401], ["N", 0.345, 0.7993, 0.3216], ["N", 0.9924, 0.0654, 0.919], ["N", 0.4116, 0.2718, 0.1843], ["O", 0.5673, 0.8419, 0.7862], ["N", 0.5078, 0.9986, 0.0445], ["O", 0.876, 0.2955, 0.0956], ["O", 0.3709, 0.8892, 0.5751], ["Sc", 0.6204, 0.1617, 0.4399], ["N", 0.2151, 0.3507, 0.3776], ["Tm", 0.1602, 0.1304, 0.808], ["Tm", 0.0941, 0.4743, 0.0049], ["Tm", 0.8876, 0.2038, 0.2764], ["O", 0.9956, 0.7303, 0.7168], ["Tm", 0.7832, 0.4391, 0.0109], ["Tm", 0.1808, 0.6877, 0.7695], ["O", 0.3572, 0.7453, 0.8273], ["O", 0.4228, 0.2898, 0.9241], ["O", 0.8059, 0.8444, 0.8664], ["O", 0.1296, 0.3401, 0.1358], ["O", 0.7441, 0.517, 0.4369], ["O", 0.1595, 0.926, 0.751], ["O", 0.3372, 0.5627, 0.4138], ["Sc", 0.4555, 0.406, 0.0739], ["Sc", 0.0279, 0.2133, 0.0377], ["O", 0.0099, 0.1716, 0.4228], ["N", 0.365, 0.0694, 0.7955], ["Tm", 0.8831, 0.0824, 0.5352], ["N", 0.031, 0.6042, 0.162], ["Sc", 0.1862, 0.5362, 0.5152], ["O", 0.3294, 0.5854, 0.1472], ["Sc", 0.6605, 0.8973, 0.4091], ["Sc", 0.4191, 0.1833, 0.6758], ["Tm", 0.3358, 0.4288, 0.8004], ["Sc", 0.677, 0.6659, 0.5219], ["N", 0.0171, 0.582, 0.4298], ["O", 0.5103, 0.751, 0.1053], ["O", 0.5575, 0.7405, 0.4205], ["O", 0.7886, 0.3183, 0.8361], ["Sc", 0.8644, 0.1397, 0.8145], ["Tm", 0.8679, 0.6081, 0.2856], ["O", 0.5528, 0.3534, 0.4404], ["Tm", 0.6524, 0.4021, 0.5976], ["Sc", 0.976, 0.8963, 0.8246], ["O", 0.6823, 0.0077, 0.5517]]}, "run_times": ["r²SCAN and HSE06 on the channel's crystal in our DFT code (4 atoms): 11 s on 16 vCPUs (Intel Xeon).", "melt, quench and vibrations of the glass with PET-MAD, 6 runs (106 atoms): 1,634 to 2,168 s each on 4 vCPUs (AMD EPYC).", "r²SCAN relaxation of the glass in our DFT code, 6 runs (106 atoms): 230 to 506 s each on 16 vCPUs (Intel Xeon).", "levels of the glass in our DFT code, once with HSE06 and twice with dielectric-dependent PBE0, 6 runs (106 atoms): 268 to 772 s each on 16 vCPUs (AMD EPYC, Intel Xeon).", "melt and quench of the insulator on the channel with PET-MAD, 10 runs (287 atoms): 569 to 1,670 s each on 16 vCPUs (AMD EPYC, Intel Xeon).", "r²SCAN relaxation of the stack in our DFT code, 10 runs (377 atoms): 504 to 1,562 s each on 16 vCPUs (Intel Xeon)."]}